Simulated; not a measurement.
{"formula": "K2Np2TiS6", "space_group": "C2/m", "property": "relaxed structure and formation energy", "method": {"name": "r²SCAN+rVV10", "program": "dft", "known_error": "On compounds of Pa to Cm in our tests, with or without rVV10, it missed over 50 measured formation enthalpies by 0.07 to 0.08 eV per atom and 147 volumes by 2.2% on average."}, "notes": ["A learned potential took the relaxation's first steps, and DFT finished it. No distortion of lower symmetry was looked for, except any that an order of spins or orbitals brings, so the crystal may be unstable against one.", "The values with spin–orbit coupling rest on a further run, with no atom moved and the spins started along c. All the others leave it out. With Pa to Cm we haven't tested the coupling's effect on the formation energy against measurement, and it can differ much between functionals and between programs.", "The hull is built from a list of measured and predicted phases of these elements, in the same method. Most of those were relaxed by a learned potential and then loosely by DFT, which in a few left the potential's cell as it was.", "In our tests the cohesive energies of 22 transition metals missed by 0.4 eV per atom on average, and a compound carries its elements' errors in proportion.", "In our tests the cohesive energies of Th to Cm missed by up to 1 eV per atom.", "A label such as S1 counts that element's sites, in the structure's order.", "The formation energy is relative to bcc K, α-Np, ω-Ti (lower in r²SCAN+rVV10 than its usual form) and orthorhombic S₈.", "Our list of phases has no other structure of this formula, so none was compared.", "A partly filled 5f shell has several states in r²SCAN, and a calculation can end in one that is up to 0.1 eV per atom above the lowest, with another gap and another ranking of the magnetic orders.", "The moments on neptunium are the spins alone, without the orbital moment, which opposes the spin and is usually as large or larger. The real moments on neptunium, and their order, may be quite different, or they may vanish.", "Neptunium has no stable isotope, so this crystal is radioactive.", "r²SCAN+rVV10 can give a metal moments that are too large, or that the real one lacks, and can choose the wrong order."], "caution": "Some of these results are doubtful; see the notes after them.", "values": {"formation_energy_eV_per_atom": -1.797, "energy_above_hull_meV_per_atom": 53, "cohesive_energy_eV_per_atom": 4.98, "band_gap_eV": 0.0, "states_at_fermi_level_per_eV_per_atom": 0.1, "unenhanced_sommerfeld_coefficient_mJ_per_K2_per_mol_of_atoms": 0.23, "density_g_per_cm3": 4.52, "volume_Å3_per_atom": 26.49, "magnetic_order": "ferromagnetic", "kind_of_order_is_decided_in_this_method": false, "net_moment_μB_per_formula_unit": 8.0, "formation_energy_with_spin_orbit_eV_per_atom": -1.756, "band_gap_with_spin_orbit_eV": 0.0, "states_at_fermi_level_with_spin_orbit_per_eV_per_atom": 0.36, "dimensions_of_bonding": 3, "is_polar": false, "nearest_neighbours_Å": {"Ti–S": 2.5, "Np–S": 2.75, "K–S": 3.14}, "neighbours": {"K": "6 S (2 at 3.14, 2 at 3.15 and 2 at 3.25 Å)", "Np": "6 S (2 at 2.75, 2 at 2.76 and 2 at 2.77 Å) [NpS₆ octahedron, angles 79 to 96°]", "Ti": "6 S (2 at 2.50 and 4 at 2.52 Å) [TiS₆ octahedron]", "S1": "1 Ti at 2.50 Å, 2 Np at 2.76 Å and 2 K at 3.14 Å", "S2": "1 Ti at 2.52 Å, 2 Np at 2.75 and 2.77 Å and 2 K at 3.15 and 3.25 Å"}, "shortest_distances_of_other_pairs_Å": {"K–K": 3.86, "Np–Np": 3.86, "Np–Ti": 3.88}, "lowest_mixture_of_other_formulas": [{"formula": "KNpS2", "space_group": "R-3m", "share_of_atoms": 0.364, "formation_energy_eV_per_atom": -1.941, "structure_is_from": "Alexandria"}, {"formula": "KTi2S4", "space_group": "Pmmn", "share_of_atoms": 0.318, "formation_energy_eV_per_atom": -1.655, "structure_is_by_analogy": true}, {"formula": "Np3S5", "space_group": "Pnma", "share_of_atoms": 0.182, "formation_energy_eV_per_atom": -2.07, "structure_is_from": "the Materials Project"}, {"formula": "K2NpS3", "space_group": "C2/m", "share_of_atoms": 0.136, "formation_energy_eV_per_atom": -1.769, "structure_is_from": "Alexandria"}], "energy_above_that_mixture_meV_per_atom": 53}, "structure": {"cell": {"a": 6.811, "b": 11.612, "c": 7.723, "beta": 107.42}, "sites": [["K", "4g", 0, 0.172, 0], ["Np", "4h", 0, 0.3338, 0.5], ["Ti", "2c", 0, 0, 0.5], ["S", "4i", 0.2347, 0, 0.3061], ["S", "8j", 0.2204, 0.1533, 0.6955]], "relaxed_in": "r²SCAN+rVV10", "before_relaxation": {"source": "a calculated one from the Alexandria database", "space_group": "C2/m", "cell": {"a": 6.721, "b": 11.515, "c": 7.877, "beta": 106.57}, "sites": [["K", "4g", 0, 0.1691, 0], ["Np", "4h", 0, 0.3338, 0.5], ["Ti", "2c", 0, 0, 0.5], ["S", "4i", 0.2454, 0, 0.3092], ["S", "8j", 0.2216, 0.1569, 0.6914]]}}, "notes_on_the_results": {"notes": ["The states at the Fermi level are averaged over about 0.1 eV. Its bands overlap so little that this average may be what gives it most of them, so they and the Sommerfeld coefficient are only rough.", "Through its 6 S, Np shares edges with 3 Np and 3 Ti. Through its 6 S, Ti shares edges with 6 Np. That count leaves out K.", "The magnetic order is undecided, since the lowest states are too close to rank with confidence.", "It has no gap, as the valence and conduction bands overlap, by at least 0.14 eV. r²SCAN puts the filled 5f levels of neptunium too high and the empty ones too low, which can close a gap, and then makes its magnetic order unreliable.", "With spin–orbit coupling it has no gap, as the valence and conduction bands, of both spins together, overlap by at least 0.21 eV. Without it there is none, as they overlap by at least 0.14 eV. The two overlaps come from different k-points, so a change in them needn't all be the coupling's.", "Its bands, in r²SCAN+rVV10, touch or overlap only slightly, and that functional can close a real gap."]}, "run_times": {"relaxation_and_ground_state": ["The learned potential PET-OMat, first guess at the structure, which DFT may not use (11 atoms): 11 s on 4 vCPUs (AMD EPYC).", "r²SCAN+rVV10 single point (11 atoms, 32 k-points, spin-polarised): 9.2 min on 4 vCPUs (Intel Xeon).", "r²SCAN+rVV10 single point, 17 runs (spin-polarised): from 15 s (11 atoms, 108 k-points, light settings) to 20 min (44 atoms, 36 k-points, light settings) on 16 vCPUs, summing to 56 min.", "r²SCAN+rVV10 single point (22 atoms, 180 k-points, spin-polarised): 8.3 min on 32 vCPUs (Intel Xeon).", "r²SCAN+rVV10 relaxation (11 atoms, 180 k-points, spin-polarised, 6 steps): 2.6 min on 16 vCPUs (AMD EPYC).", "r²SCAN+rVV10 single point with band energies, 2 runs (11 atoms, 360 k-points, spin-polarised): 2.7 min (bands at 10 k-points) and 3.5 min (bands at 226 k-points) on 16 vCPUs (Intel Xeon).", "r²SCAN+rVV10 single point with density of states (11 atoms, 63 k-points, 504-point k-mesh for the density of states, spin-polarised): 79 s on 16 vCPUs (AMD EPYC).", "r²SCAN+rVV10+SOC single point with density of states (11 atoms, 63 k-points, 504-point k-mesh for the density of states): 3.0 min on 16 vCPUs (AMD EPYC).", "r²SCAN+rVV10+SOC single point with band energies (11 atoms, 63 k-points, bands at 14 k-points): 4.3 min on 16 vCPUs (Intel Xeon).", "Together these used 25 vCPU-hours."]}}